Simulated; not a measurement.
{"formula": "K2TlInI4", "space_group": "P2/m", "property": "spin–orbit splittings at the band edges", "method": {"name": "r²SCAN with spin–orbit coupling", "program": "dft", "known_error": "In our tests on 11 semiconductors with no atom heavier than tellurium, r²SCAN's split-off energies were typically 5% under the measured ones (in Carrier and Wei, arXiv:cond-mat/0403409), while its gaps are usually too narrow, and its spin splittings have had only one test against measurement (Sakano et al., arXiv:1205.3005)."}, "notes": ["The bands, and so the gap, were made self-consistent with spin–orbit coupling, with no atom moved.", "The crystal has an inversion, which with time reversal keeps every level twofold, so no band's spins are split.", "Coordinates of k are in the reciprocal axes of the conventional cell.", "The remaining notes are on the crystal's structure and ground state.", "Without spin–orbit coupling, the gap in r²SCAN+rVV10 of a halide of Tl or Pb is typically about 10% too narrow.", "With spin–orbit coupling a gap in r²SCAN+rVV10 is usually too narrow, so it needn't be nearer the real one than the gap without."], "values": {"r²SCAN_gap_without_the_coupling_eV": 2.94, "r²SCAN_gap_with_the_coupling_eV": 2.73, "valence_top_at": "zone-boundary point k = (0, 0, 0.5)", "conduction_bottom_at": "zone-boundary point k = (0, 0, 0.5)", "valence_spin_splitting_meV": 0, "valence_spin_splitting_coefficient_α_eV_Å": 0, "conduction_spin_splitting_meV": 0, "conduction_spin_splitting_coefficient_α_eV_Å": 0}, "structure": {"cell": {"a": 8.519, "b": 4.92, "c": 8.602, "beta": 109.29}, "sites": [["K", "1a", 0, 0, 0], ["K", "1e", 0.5, 0.5, 0], ["Tl", "1f", 0, 0.5, 0.5], ["In", "1g", 0.5, 0, 0.5], ["I", "2m", 0.2512, 0, 0.7507], ["I", "2n", 0.2509, 0.5, 0.2499]], "relaxed_in": "r²SCAN+rVV10", "starting_structure": "a calculated one from the Alexandria database"}, "ground_state": {"method": "r²SCAN+rVV10", "program": "dft", "energy_above_hull_meV_per_atom": 29, "magnetic_order": "none"}, "notes_on_the_results": {"notes": ["Without the coupling, neither edge is a threefold level that lies clear of the other bands, so no split-off energy is given."]}, "run_times": {"this_property": ["r²SCAN single point, 2 runs (8 atoms): 8 s (32 k-points) and 14 s (120 k-points) on 4 vCPUs (AMD EPYC).", "r²SCAN single point with band energies, 3 runs (8 atoms, 32 k-points): from 9 s (bands at 15 k-points) to 22 s (bands at 70 k-points) on 4 vCPUs (AMD EPYC), summing to 45 s.", "r²SCAN+SOC single point with band energies (8 atoms, 32 k-points, with a search for the band edges over many further k-points): 10 s on 16 vCPUs (AMD EPYC).", "Together these used 7.1 vCPU-minutes."]}}